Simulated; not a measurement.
{"formula": "AuS", "space_group": "C2/m", "property": "lattice thermal conductivity", "of": {"temperature_K": 600}, "method": {"name": "the phonons' Boltzmann equation with three-phonon, four-phonon and isotope scattering, and wave-like tunnelling between branches, on forces from r²SCAN+rVV10", "program": "The DFT code, phono3py 4.13 and FourPhonon 1.3, with our own scripts for the force constants", "known_error": "In our test of r²SCAN+rVV10 near 300 K on 14 crystals of layers or chains, and none of molecules, it was typically a factor of 1.4 from the measured value, and mostly too high."}, "notes": ["The conductivity is a mean over directions, for the perfect lattice as it is at 0 K, whether or not that survives to this temperature.", "The force constants were fitted to the forces in 192 randomly displaced supercells, with Born charges found by perturbation theory with r²SCAN.", "Across weak bonds the value is the least sure: in three layered crystals, other random supercells moved it by 11 to 24%, and the ratio of the best direction to the worst by up to 37%.", "The strongest bonds set the cubic forces' share, which says little of a loosely held atom.", "The carriers' medians are weighted by the heat that each mode carries, and that of the free path needn't be the product of the other two. These medians follow whichever modes still carry the heat, so more scattering can raise them.", "The carriers' speed along a direction is only its part that way, and the figures that name no direction are of the mean.", "Branches are counted from the lowest at each wavevector.", "The phonons' mesh has 3,762 wavevectors, and a listed mode's share of the heat is that of all its equivalent wavevectors together. The modes nearest Γ also stand for the longer waves that the mesh misses, so their shares, and those of the lowest frequencies, depend on the mesh. The four-phonon rates are sampled at random, so the lifetime and share of a mode that is scattered mostly that way can be far off.", "Tunnelling between branches is in the conductivity, and is left out of the shares of the heat and of the medians.", "The grains' walls are taken to scatter every phonon. The values by axis within one grain include tunnelling.", "An element's sites are numbered in the order in which the structure lists them.", "Wavevectors q are in the reciprocal axes of the conventional cell.", "The values leave out spin–orbit coupling."], "caution": "The crystal's structure or ground state is in some doubt; see the notes after the results.", "structure": {"cell": {"a": 8.185, "b": 3.503, "c": 6.198, "beta": 103.95}, "sites": [["Au", "2a", 0, 0, 0], ["Au", "2d", 0, 0.5, 0.5], ["S", "4i", 0.1454, 0, 0.7252]], "relaxed_in": "r²SCAN+rVV10", "starting_structure": "a calculated one from the Open Quantum Materials Database"}, "values": {"conductivity_W_per_m_K": 5.8, "conductivity_by_axis_W_per_m_K": {"a": 1.2, "b": 12, "c": 4.6}, "principal_conductivities_W_per_m_K": [0.92, 4.6, 12], "isotopically_pure_conductivity_W_per_m_K": 5.8, "conductivity_in_100_nm_grains_W_per_m_K": 4.5, "conductivity_by_axis_within_one_100_nm_grain_W_per_m_K": {"a": 0.93, "b": 9.0, "c": 3.7}, "frequency_below_which_heat_is_carried_in_100_nm_grains_cm-1": {"50%": 63, "90%": 130}, "percent_of_heat_by_the_lowest_three_branches_in_100_nm_grains": 53, "lattice_thermal_diffusivity_mm2_per_s": 3.1, "isochoric_heat_capacity_MJ_per_m3_K": 1.87, "heat_carriers": {"median_free_path_nm": 22, "median_speed_km_per_s": 1.7, "median_lifetime_ps": 12, "percent_of_heat_capacity_that_carries_half_the_heat": 5.9}, "heat_carriers_along_the_best_direction": {"median_speed_km_per_s": 1.9, "median_lifetime_ps": 11, "percent_of_heat_capacity_that_carries_half_the_heat": 3.7}, "heat_carriers_along_the_worst_direction": {"median_speed_km_per_s": 0.69, "median_lifetime_ps": 19, "percent_of_heat_capacity_that_carries_half_the_heat": 0.92}, "frequency_below_which_heat_is_carried_cm-1": {"50%": 52, "90%": 128}, "percent_of_heat_by_frequency_cm-1": {"0 to 20": 12, "20 to 40": 28, "40 to 60": 14, "60 to 80": 14, "80 to 100": 10, "100 to 120": 12, "120 to 140": 5, "over 140": 5}, "percent_of_heat_by_branch": {"1": 16, "2": 17, "3": 24, "4": 6, "5": 14, "6": 19, "7 to 12": 3}, "modes_that_carry_the_most_heat": [{"branch": 3, "at": "q = (0, 1/19, 0)", "equivalent_wavevectors": 2, "frequency_cm-1": 19, "speed_km_per_s": 3.5, "lifetime_ps": 120, "percent_of_heat": 1.5}, {"branch": 3, "at": "q = (1/9, 1/19, 0)", "equivalent_wavevectors": 4, "frequency_cm-1": 20, "speed_km_per_s": 3.4, "lifetime_ps": 75, "percent_of_heat": 1.3}, {"branch": 3, "at": "q = (1/9, 1/19, −1/11)", "equivalent_wavevectors": 4, "frequency_cm-1": 21, "speed_km_per_s": 3.1, "lifetime_ps": 60, "percent_of_heat": 0.9}, {"branch": 3, "at": "q = (0, 1/19, 1/11)", "equivalent_wavevectors": 4, "frequency_cm-1": 22, "speed_km_per_s": 3.3, "lifetime_ps": 47, "percent_of_heat": 0.8}, {"branch": 3, "at": "q = (0, 0, 1/11)", "equivalent_wavevectors": 2, "frequency_cm-1": 12, "speed_km_per_s": 2.6, "lifetime_ps": 78, "percent_of_heat": 0.5}, {"branch": 2, "at": "q = (0, 1/19, 1/11)", "equivalent_wavevectors": 4, "frequency_cm-1": 12, "speed_km_per_s": 1.9, "lifetime_ps": 63, "percent_of_heat": 0.4}, {"branch": 2, "at": "q = (1/3, 1/19, −2/11)", "equivalent_wavevectors": 4, "frequency_cm-1": 22, "speed_km_per_s": 2.9, "lifetime_ps": 38, "percent_of_heat": 0.4}, {"branch": 3, "at": "q = (2/9, 1/19, 0)", "equivalent_wavevectors": 4, "frequency_cm-1": 22, "speed_km_per_s": 2.8, "lifetime_ps": 36, "percent_of_heat": 0.3}], "heat_capacity_weighted_anharmonic_linewidth_percent_of_frequency": 1.6, "cubic_forces_at_classical_thermal_displacements_percent_of_harmonic": 25, "four_phonon_percent_of_heat_carrying_phonons_scattering": 20, "tunnelling_percent_of_conductivity": 1}, "ground_state": {"method": "r²SCAN+rVV10", "program": "dft", "energy_above_hull_meV_per_atom": 0, "magnetic_order": "none"}, "notes_on_the_results": {"notes": ["The direction of the lowest principal value lies 3° from the normal to b and c.", "The conductivity would be 36% higher without four-phonon scattering, and 10% lower in the relaxation-time approximation.", "Our own correction for the longest sound waves, which phono3py's mesh samples poorly, gives 4% of the conductivity.", "By the fitted force constants, the lowest optical mode at Γ is 62 cm⁻¹, moving the atoms mostly along a, with 94% of its kinetic energy on Au (53% on Au1 and 41% on Au2); and the lowest mode of the waves that double the cell, at the zone-boundary point q = (1, 0, 0), is 22 cm⁻¹, moving the atoms mostly along b, with 87% of its kinetic energy on Au (44% on Au2 and 43% on Au1) and 13% on S. Under 40 cm⁻¹ the fit can be off by tens of cm⁻¹, and can hide a weak instability. A mode can be low because its atoms are heavy, so these shares needn't show which atom is held most loosely.", "A separate calculation of its harmonic spectrum, by frozen waves, found no imaginary mode at its own wavevectors.", "The remaining notes are on the crystal's structure and ground state.", "At its size, the gap in r²SCAN+rVV10 is typically 20 to 40% too narrow, by our tests, and can be under half the real one."]}, "run_times": {"this_property": ["Drawing of randomly displaced supercells: 2 s on 4 vCPUs (Intel Xeon).", "r²SCAN+rVV10 single point, 60 runs: from 6 s (24 atoms, 16 k-points) to 18 s (32 atoms, 3×3×3 k-mesh) on 16 vCPUs, summing to 9.3 min.", "r²SCAN+rVV10 single point, 136 runs: from 9 s (16 atoms, 16 k-points) to 24 s (32 atoms, 2×2×2 k-mesh) on 4 vCPUs (AMD EPYC), summing to 35 min.", "r²SCAN DFPT permittivity and Born charges with their ground state (4 atoms, 240 k-points, further k-points of its own for the field's response): 23 s on 16 vCPUs (AMD EPYC).", "phono3py and FourPhonon, phonon Boltzmann transport with three-phonon scattering and randomly sampled four-phonon processes, after a fit of force constants to given forces (4 atoms, 3,762 three-phonon q-points): 9.2 min on 16 vCPUs (AMD EPYC).", "Together these used 7.4 vCPU-hours."]}}